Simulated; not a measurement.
{"formula": "CsBaPaO4", "space_group": "I4mm", "property": "orbital make-up of the electronic states", "method": {"name": "r²SCAN, with Löwdin's projections of the states", "program": "our DFT code", "known_error": "In our tests on 61 crystals, our DFT code and VASP agreed within 0.05 eV on a centre and 1 point on a share nine times in ten, but another choice of orbitals often changes a share by 10 to 60% of itself, and typically moves a centre by 0.1 eV, or by 0.3 for an early metal's d and 0.7 for a metal's p."}, "notes": ["Our DFT code projects the states on free atoms' orbitals, made orthogonal by Löwdin's method, and our own script averages over energy, so counts and shares are approximate.", "A shell's centre is the mean energy of the middle 80% of its filled states, over all its element's atoms, and its marks are the means around their 10% and 90% points. Its count includes its share of the bonds, so a formally empty shell has one too.", "What a shell has below the lowest energy that is counted, as in the 2s bands of N, O and F, is left out, so its count can be short.", "Energies are from the valence-band top, and states are counted down to −12 eV, or −17 for Cs 5p and Ba 5p. A shell may have gaps between its marks, so its centre is a mean and needn't be a level. Weight in a distant band can pull a mark far out, and the centre too.", "In reality the 5f states of Pa are much changed by spin–orbit coupling and by correlation, which are left out, so their figures are only a rough guide.", "The shares of the highest filled and the lowest empty state are means over any states that are degenerate with them. Those within 0.3 eV can differ, since a flatter band nearby can outweigh that state.", "The rest of the states lies in shells that aren't named, such as most elements' outer s, or in no orbital, as between the atoms. Most metals' empty p shells aren't projected on, so their neighbours' counts and shares take in part of that weight.", "The empty d shell of Ba is projected on for the shares, and not for the counts.", "The empty d shell of Cs isn't projected on, so the other atoms' shares take in part of that weight.", "The d shells of Ba and Pa are wide enough to take in part of the neighbours' states, so their weight in the filled states can be too high.", "These states are calculated without spin–orbit coupling, which would split Ba 5p and Cs 5p.", "The remaining notes are on the crystal's structure and ground state.", "Few compounds of Pa have been made, so a missing competing phase is likelier than usual.", "Where empty 5f levels set the gap, that in r²SCAN can be far narrower than a hybrid functional's, and we haven't tested it against measurement.", "With spin–orbit coupling a gap in r²SCAN is usually too narrow, so it needn't be nearer the real one than the gap without."], "values": {"filled_shells": {"Cs 5p": {"electrons_per_atom": 5.9, "centre_eV": -7.14, "lower_mark_eV": -7.3, "upper_mark_eV": -5.9}, "Ba 5p": {"electrons_per_atom": 5.9, "centre_eV": -11.72, "lower_mark_eV": -11.8, "upper_mark_eV": -11.5}, "Pa 6d": {"electrons_per_atom": 1.7, "centre_eV": -2.86, "lower_mark_eV": -5.7, "upper_mark_eV": -1.8}, "Pa 5f": {"electrons_per_atom": 1.6, "centre_eV": -1.54, "lower_mark_eV": -2.7, "upper_mark_eV": -0.3}, "O 2p": {"electrons_per_atom": 4.9, "centre_eV": -1.77, "lower_mark_eV": -3.1, "upper_mark_eV": -0.5}}, "shares_within_0.3_eV_of_the_valence_band_top_percent": {"O 2p": 74, "Pa 5f": 12, "Ba 5d": 2, "the rest": 11}, "shares_within_0.3_eV_of_the_conduction_band_bottom_percent": {"Pa 5f": 95, "Ba 5d": 2, "the rest": 1}, "shares_of_the_highest_filled_state_percent": {"O 2p": 75, "Pa 5f": 10, "Ba 5d": 2, "the rest": 12}, "shares_of_the_lowest_empty_state_percent": {"Pa 5f": 94, "Ba 5d": 5, "Pa 6d": 1}}, "structure": {"cell": {"a": 4.473, "c": 13.9}, "sites": [["Cs", "2a", 0, 0, 0], ["Ba", "2a", 0, 0, 0.3002], ["Pa", "2a", 0, 0, 0.65], ["O", "2a", 0, 0, 0.5], ["O", "2a", 0, 0, 0.7994], ["O", "4b", 0, 0.5, 0.1669]], "relaxed_in": "r²SCAN", "starting_structure": "a calculated one from the Alexandria database"}, "ground_state": {"method": "r²SCAN", "program": "our DFT code", "energy_above_hull_meV_per_atom": 39, "magnetic_order": "none"}, "notes_on_the_results": {"notes": ["The highest energy at which Cs 5p holds most of the states is −6.86 eV, and the next band begins 2.85 eV above that. The highest energy at which Ba 5p holds most of the states is −11.46 eV, and the next band begins 3.95 eV above that."]}, "run_times": {"this_property": ["Our DFT code, r²SCAN single point with density of states, 2 runs (7 atoms, 6×6×6 k-mesh, 13×13×13 k-mesh for the density of states): 18 to 20 s each on 16 vCPUs (Intel Xeon).", "Of these, the runs added for the analysis of the shells (methods run: r²SCAN) used 5.3 vCPU-minutes.", "Of these, the runs added for the analysis of the band edges (methods run: r²SCAN) used 4.8 vCPU-minutes.", "A calculation may also rest on runs that weren't added for it."]}}